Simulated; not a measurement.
{"formula": "NdIr5", "space_group": "P6/mmm", "property": "plasma frequency and Fermi velocity", "method": {"name": "r²SCAN", "program": "Our DFT code and BoltzTraP2 26.3.1", "known_error": "In our tests on 28 metals, its plasma frequencies missed the measured ones by 13% in the median and were mostly too high, most of all in the magnets Fe and FeSn, at 1.7 and 2.6 times the measured."}, "notes": ["BoltzTraP2 interpolated the bands from 2508 irreducible k-points. The sums over the Fermi surface are at 300 K, without spin–orbit coupling. The plasma frequency is Drude's, unscreened. All electrons are taken to have one mean free path λ, which isn't calculated. Correlations that make electrons heavier are left out.", "The remaining notes are on the crystal's structure and ground state.", "Nd is calculated as trivalent, with its 4f electrons held in the core, so their moment and levels are left out. Its PAW file is pslibrary's, regenerated with an added f projector that was set by agreement with VASP.", "The ground state's values with spin–orbit coupling are our DFT code's without it, plus the changes that VASP finds in r²SCAN, since our DFT code can't add it with our PAW files that hold 4f electrons in the core."], "structure": {"cell": {"a": 5.314, "c": 4.306}, "sites": [["Nd", "1a", 0, 0, 0], ["Ir", "2c", "1/3", "2/3", 0], ["Ir", "3g", 0.5, 0, 0.5]], "relaxed_in": "r²SCAN", "starting_structure": "a measured one from the Crystallography Open Database"}, "values": {"plasma_frequency_eV": 5.41, "rms_fermi_velocity_1e5_m_per_s": 4.06, "resistivity_times_mean_free_path_1e-16_ohm_m2": 7.52, "lowest_plasma_frequency_eV": 4.85, "highest_plasma_frequency_eV": 6.38, "resistivity_times_mean_free_path_along_best_axis_1e-16_ohm_m2": 5.61, "resistivity_times_mean_free_path_along_worst_axis_1e-16_ohm_m2": 9.06}, "ground_state": {"method": "r²SCAN", "program": "our DFT code", "energy_above_hull_meV_per_atom": 91, "magnetic_order_without_4f_moments": "none"}, "notes_on_the_results": {"notes": ["The plasma frequency is 4.85 eV in the ab plane and 6.38 along c, with a root mean square of 5.41. On their own k-mesh, these sums have 1.19 states per eV and atom at the Fermi level.", "The resistivity times λ is 9.06 × 10⁻¹⁶ Ω m² in the ab plane and 5.61 along c, with a harmonic mean of 7.52."]}, "run_times": {"this_property": ["Our DFT code, r²SCAN single point with band energies, 6 runs (6 atoms, 576 k-points): from 11 s (bands at 72 k-points) to 19 s (bands at 320 k-points) on 4 vCPUs (AMD EPYC), summing to 93 s.", "Our DFT code, r²SCAN single point with band energies, 4 runs (6 atoms, 576 k-points): from 8 s (bands at 363 k-points) to 18 s (bands at 1,254 k-points) on 16 vCPUs (AMD EPYC), summing to 52 s.", "BoltzTraP2, band interpolation and Boltzmann transport, 5 runs (6 atoms): from 7 s (6 bands, 72 irreducible k-points) to 52 s (7 bands, 2,508 irreducible k-points) on 4 vCPUs (Intel Xeon), summing to 94 s.", "Together these used 26 vCPU-minutes."]}}